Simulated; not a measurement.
{"film": "amorphous InGaZnO₄ (cooled at 270 K/ps)", "defect": "an oxygen vacancy", "method": "Plane-wave PAW DFT in VASP 6.6.1, with the potentials In_d, Ga_d_GW, Zn, O and H, at 450 eV, in a periodic amorphous cell of about 72 metal atoms, made self-consistent at the one k-point (¼, ¼, ¼). Each run begins with a rough one in PBEsol, which in a charged cell gives a BRMIX warning, as it starts from neutral atoms. Every run is a single point at a structure that r²SCAN relaxed in our DFT code, in a cell that a learned potential had quenched. A defect's structure is a minimum from a search about one site. It needn't be the lowest there, nor its charge the stable one. The cell has one defect for about 100 O, and a uniform background cancels any charge. Its O are matched to the perfect film's by the least movement, which also names any vacant site, and a distance from the defect is from the nearest of that site and its H. The O K edge is the absorption of X-rays by one O's 1s electron, in the dipole approximation, as the mean of three polarisations. The cell is made self-consistent, without spin, with a whole 1s electron or half of one taken from that O and from the cell, in the meta-GGA r²SCAN or LAK. With that density held, the empty levels are found at four special k-points. A line's energy is its level, plus the cost in total energy of the whole hole in the same functional, plus one constant for each method, which puts crystalline ZnO's highest peak at 537.6 eV, the median of seven published spectra, which span 1.1 eV. Lines are Gaussians, 1 eV wide at half height, and there are no vibrations or excitations of a second electron. Everything is for 528 to 548 eV. The edge is where the cross-section first reaches 0.25 Mb, the mean energy is weighted by it, and a peak is a maximum that stands out by 3% of the highest. An initial-state shift is the depth of r²SCAN's 1s level with no hole, less the mean in the perfect cell. For that, the levels of the half of the atoms that lie furthest from the defect are aligned with the perfect cell's. The O is the hydroxyl's, or at a vacancy the one within 4 Å whose level the vacancy changes most, up or down. It's compared with the O at the same site of the perfect film. A film's spectrum would be the mean over all its O. The initial-state shifts aren't corrected for the charged defect's periodic images or background. In, Ga and Zn count as bonded to O within 2.65, 2.35 and 2.5 Å, and to H within 2.45, 2.2 and 2.25, and H to O within 1.3.", "film's_making": "The film is modelled by 8 cubic, periodic and stoichiometric cells of 168 atoms, with no surface and no hydrogen of their own. A learned potential cooled each from a melt, at 270 K/ps from 1,900 to 700 K, at no pressure. r²SCAN relaxed the cells to zero pressure, though a cube keeps a shear stress of about 1 GPa, and aged them: it put a vacancy (neutral, and +2) or a proton at each O, or a hydride beside each metal atom, relaxed, undid that and relaxed again, and kept any form that was over 0.04 eV lower with no O–O or metal–metal bond. A wider search can still find lower ones. A sputtered or ALD film isn't made so, and its structure may differ.", "known_errors": "At three sites in r²SCAN with a whole hole, a 3×3×3 mesh in place of the four k-points changed the cross-section by 1% on average, and moved the edge and peaks by at most 0.1 eV, though a faint peak can come or go. No larger cell was tried, and no second code has repeated a spectrum.", "lab_check": "Six measured peaks of crystalline β-Ga₂O₃, In₂O₃ and Mg(OH)₂ were compared with our nearest ones. On the scale that we had fixed beforehand, from the highest peaks of ZnO and MgO, r²SCAN's with a whole hole were 1.0 eV off on average, or 30% of the peaks' spacing, which misses our bar of 15%. That matched different peaks of MgO, so after seeing the spectra we set the scale here on ZnO alone. On it the miss is 0.5 eV (15%) with a whole hole in either functional, which is no fresh test. Half a hole does as well on the oxides, but gives no separate first peak in the hydroxide. The heights weren't checked, and we found no measured spectrum of a film like these or of a defect.", "series": "O K edges: oxygen vacancies in amorphous InGaZnO₄ (cooled at 270 K/ps)", "cell": {"name": "cell 2, site 107", "atoms_with_no_defect": "In24 Ga24 Zn24 O96", "side_Å": 13.05, "film's_density_g/cm³": 5.75}, "charge": "+2", "metals_about_the_vacant_site_in_the_perfect_film": "In3Ga", "atoms_within_4_Å_of_the_defect_or_described_below,_by_their_numbers_in_this_cell,_xyz_in_Å": "the vacant site: 0.00 0.00 0.00; O 99: -1.28 1.36 0.92; In 9: -1.63 -0.73 1.26; O 133: -0.61 1.38 -1.69; In 7: 2.15 -0.18 -0.79; Ga 44: -0.95 -0.36 -2.08; O 112: -1.86 -1.31 -0.81; O 148: 2.13 0.61 1.10; O 105: 0.87 -1.00 -2.25; In 10: 0.65 1.91 1.77; O 117: -0.06 -0.39 2.80; O 155: 1.89 -2.11 -0.03; O 93: 2.16 1.78 -1.64; In 14: -1.83 2.76 -0.57; O 79: -0.93 -2.75 1.73; Ga 28: 0.70 2.26 -2.64; In 15: 2.17 -0.43 2.98; In 21: 1.18 -3.08 -1.74", "about_this_form": ["This form is a minimum in r²SCAN, but not in HSE06. Relaxing it in HSE06 in our DFT code led to another structure, with a move of 0.6 Å. All values here, HSE06's included, are at r²SCAN's structure.", "The perfect film here is a lower form of the cell, to which the search for this defect led."], "O": "atom 112", "is": "the most changed O within 4 Å", "neighbours_(and_how_many_O_each_metal_has)": "Ga at 1.83 Å (4 O), Ga at 1.87 Å (4 O), In at 2.16 Å (5 O)", "from_the_defect_Å": 2.41, "in_the_perfect_film": "Ga at 1.82 Å (4 O), Ga at 1.87 Å (5 O), In at 2.17 Å (6 O)", "moved_from_there_Å": 0.26, "initial-state_shift_in_r²SCAN_eV": 1.21, "of_which_the_change_from_the_perfect_film_eV": 0.86, "absorption_in_the_perfect_film": {"cross-section_in_Mb_at_every_0.5_eV_from_528_eV": {"r²SCAN, whole hole": "0.00 0.00 0.00 0.00 0.00 0.00 0.01 0.04 0.13 0.28 0.42 0.57 0.77 1.03 1.22 1.21 1.12 1.08 1.02 0.88 0.73 0.62 0.56 0.53 0.50 0.45 0.41 0.38 0.38 0.40 0.42 0.37 0.29 0.30 0.30 0.29 0.30 0.29 0.29 0.29 0.32", "r²SCAN, half a hole": "0.00 0.00 0.00 0.00 0.00 0.01 0.03 0.08 0.16 0.24 0.33 0.43 0.55 0.78 1.02 1.14 1.21 1.29 1.32 1.24 1.07 0.89 0.79 0.76 0.70 0.62 0.54 0.50 0.49 0.52 0.52 0.41 0.38 0.38 0.36 0.35 0.33 0.31 0.32 0.34 0.37", "LAK, whole hole": "0.00 0.00 0.00 0.00 0.00 0.00 0.01 0.04 0.14 0.29 0.42 0.57 0.76 1.03 1.23 1.23 1.16 1.10 0.98 0.79 0.66 0.60 0.53 0.48 0.45 0.41 0.38 0.37 0.37 0.39 0.39 0.34 0.29 0.30 0.31 0.30 0.29 0.28 0.28 0.30 0.32"}, "peaks_in_eV_(and_Mb)": {"r²SCAN, whole hole": "535.2 (1.23), 542.9 (0.42)", "r²SCAN, half a hole": "536.9 (1.33), 542.7 (0.54)", "LAK, whole hole": "535.2 (1.24)"}, "edge_eV": {"r²SCAN, whole hole": 532.4, "r²SCAN, half a hole": 532.57, "LAK, whole hole": 532.36}, "mean_energy_eV": {"r²SCAN, whole hole": 538.42, "r²SCAN, half a hole": 538.84, "LAK, whole hole": 538.38}}, "absorption_with_the_defect": {"cross-section_in_Mb_at_every_0.5_eV_from_528_eV": {"r²SCAN, whole hole": "0.00 0.00 0.00 0.00 0.00 0.00 0.00 0.01 0.04 0.15 0.45 0.75 1.00 1.23 1.24 1.14 1.07 1.05 1.00 0.85 0.70 0.64 0.64 0.59 0.48 0.40 0.35 0.33 0.31 0.32 0.36 0.37 0.34 0.32 0.32 0.32 0.27 0.24 0.24 0.27 0.30", "r²SCAN, half a hole": "0.00 0.00 0.00 0.00 0.00 0.00 0.01 0.03 0.08 0.21 0.35 0.50 0.69 0.90 1.11 1.23 1.25 1.31 1.29 1.14 0.99 0.97 0.96 0.81 0.65 0.56 0.52 0.45 0.42 0.45 0.46 0.43 0.39 0.38 0.39 0.35 0.29 0.27 0.29 0.30 0.32", "LAK, whole hole": "0.00 0.00 0.00 0.00 0.00 0.00 0.00 0.01 0.04 0.17 0.49 0.78 1.03 1.22 1.22 1.11 1.05 1.01 0.97 0.81 0.66 0.61 0.60 0.54 0.45 0.38 0.34 0.32 0.30 0.31 0.36 0.36 0.32 0.31 0.32 0.32 0.27 0.23 0.23 0.27 0.30"}, "peaks_in_eV_(and_Mb)": {"r²SCAN, whole hole": "534.7 (1.26), 543.3 (0.38)", "r²SCAN, half a hole": "536.7 (1.32), 542.9 (0.46)", "LAK, whole hole": "534.7 (1.25), 543.2 (0.36)"}, "edge_eV": {"r²SCAN, whole hole": 532.7, "r²SCAN, half a hole": 532.64, "LAK, whole hole": 532.65}, "mean_energy_eV": {"r²SCAN, whole hole": 538.28, "r²SCAN, half a hole": 538.69, "LAK, whole hole": 538.22}}, "change_from_the_perfect_film_eV": {"edge": {"r²SCAN, whole hole": 0.3, "r²SCAN, half a hole": 0.08, "LAK, whole hole": 0.29}, "mean energy": {"r²SCAN, whole hole": -0.14, "r²SCAN, half a hole": -0.15, "LAK, whole hole": -0.16}}, "run_times": ["r²SCAN ground state, with core levels and field gradients, in VASP, 2 runs (167 to 168 atoms): 632 to 654 s each on 16 vCPUs (AMD EPYC).", "r²SCAN single point with a core hole, and its absorption at that density, in VASP, 2 runs (167 to 168 atoms): 1,752 to 2,437 s each on 16 vCPUs (AMD EPYC, Intel Xeon).", "r²SCAN single point with half a core hole, and its absorption at that density, in VASP, 2 runs (167 to 168 atoms): 2,238 to 3,119 s each on 16 vCPUs (AMD EPYC).", "LAK single point with a core hole, and its absorption at that density, in VASP, 2 runs (167 to 168 atoms): 2,702 to 2,827 s each on 16 vCPUs (AMD EPYC, Intel Xeon).", "LAK ground state, with core levels and field gradients, in VASP, 2 runs (167 to 168 atoms): 943 to 992 s each on 16 vCPUs (AMD EPYC)."]}